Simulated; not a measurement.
{"formula": "SrAg2InS4", "space_group": "I-42m", "property": "relaxed structure and formation energy", "method": {"name": "r²SCAN", "program": "dft", "known_error": "On compounds other than oxides and halides in our tests, it missed measured formation enthalpies by 0.06 eV per atom and volumes by 1.6% on average. Its competing phases and elements may have used any of our builds. Put on one zero, their energies agreed within 0.13 meV per atom in nine of ten, but about one magnetic run in fifty ended in another state."}, "notes": ["A learned potential took the relaxation's first steps, and DFT finished it. No distortion of lower symmetry was looked for, except any that an order of spins or orbitals brings, so the crystal may be unstable against one.", "The hull is built from a list of measured and predicted phases of these elements, in the same method. Most of those were relaxed by a learned potential and then loosely by DFT, which in a few left the potential's cell as it was.", "In our tests the cohesive energies of 22 transition metals missed by 0.4 eV per atom on average, and a compound carries its elements' errors in proportion.", "The states at the Fermi level are averaged over about 0.1 eV.", "Our list of phases has no other structure of this formula, so none was compared."], "structure": {"cell": {"a": 6.953, "c": 7.612}, "sites": [["Ag", "4d", 0, 0.5, 0.25], ["Sr", "2a", 0, 0, 0], ["In", "2b", 0, 0, 0.5], ["S", "8i", 0.2036, 0.2036, 0.3059]], "relaxed_in": "r²SCAN", "before_relaxation": {"source": "a calculated one from the Alexandria database", "space_group": "I-42m", "cell": {"a": 6.997, "c": 7.678}, "sites": [["Ag", "4d", 0, 0.5, 0.25], ["Sr", "2a", 0, 0, 0], ["In", "2b", 0, 0, 0.5], ["S", "8i", 0.2031, 0.2031, 0.3043]]}}, "values": {"formation_energy_eV_per_atom": -0.908, "energy_above_hull_meV_per_atom": 22, "cohesive_energy_eV_per_atom": 3.63, "band_gap_eV": 0.0, "states_at_fermi_level_per_eV_per_atom": 0.26, "unenhanced_sommerfeld_coefficient_mJ_per_K2_per_mol_of_atoms": 0.62, "density_g_per_cm3": 4.93, "volume_Å3_per_atom": 23.0, "magnetic_order": "none", "dimensions_of_bonding": 3, "is_polar": false, "nearest_neighbours_Å": {"In–S": 2.49, "Ag–S": 2.54, "Sr–S": 3.07}, "neighbours": {"Ag": "4 S at 2.54 Å [AgS₄, with angles of 92 and 161°]", "Sr": "8 S (4 at 3.07 and 4 at 3.27 Å) [SrS₈ triangular dodecahedron]", "In": "4 S at 2.49 Å [InS₄ tetrahedron]", "S": "1 In at 2.49 Å, 2 Ag at 2.54 Å and 2 Sr at 3.07 and 3.27 Å"}, "shortest_distances_of_other_pairs_Å": {"Ag–Ag": 3.81, "Sr–In": 3.81, "Ag–Sr": 3.96, "Ag–In": 3.96}, "lowest_mixture_of_other_formulas": [{"formula": "AgInS2", "space_group": "I-42d", "share_of_atoms": 0.5, "formation_energy_eV_per_atom": -0.576, "structure_is_from": "the Materials Project"}, {"formula": "SrS", "space_group": "Fm-3m", "share_of_atoms": 0.25, "formation_energy_eV_per_atom": -2.464, "structure_is_from": "the Materials Project"}, {"formula": "AgS2", "space_group": "Pa-3", "share_of_atoms": 0.125, "formation_energy_eV_per_atom": -0.08, "structure_is_by_analogy": true}, {"formula": "Ag2S", "space_group": "Cmcm", "share_of_atoms": 0.125, "formation_energy_eV_per_atom": -0.125, "structure_is_from": "the Materials Project"}], "energy_above_that_mixture_meV_per_atom": 22}, "notes_on_the_results": {"notes": ["Through its 4 S, Ag shares edges with 4 Sr, and corners with 4 Ag (Ag–S–Ag 151°) and 4 In. Through its 8 S, Sr shares edges with 8 Ag and 2 In, and corners with 8 Sr and 4 In. Through its 4 S, In shares edges with 2 Sr, and corners with 8 Ag and 4 Sr.", "The formation energy is relative to fcc Ag, fcc Sr (ferromagnetic in r²SCAN, unlike the real metal; the moments lower that metal by about 8 meV per Sr atom), tetragonal In and orthorhombic S₈.", "No lower state came from starting with parallel spins."]}, "run_times": {"relaxation_and_ground_state": ["The learned potential PET-MAD, first guess at the structure, which DFT may not use (8 atoms): 15 s on 4 vCPUs (AMD EPYC).", "r²SCAN single point, 5 runs (8 atoms): from 8 s (192 k-points, light settings) to 18 s (192 k-points, spin-polarised, light settings) on 4 vCPUs (AMD EPYC), summing to 70 s.", "r²SCAN relaxation (8 atoms, 192 k-points, 6 steps): 28 s on 4 vCPUs (AMD EPYC).", "r²SCAN single point with band energies (8 atoms, 256 k-points, bands at 145 k-points): 12 s on 16 vCPUs (AMD EPYC).", "Together these used 11 vCPU-minutes."]}}